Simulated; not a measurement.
{"formula": "Rb4IrF10", "space_group": "I4/m", "property": "plasma frequency and Fermi velocity", "method": {"name": "r²SCAN", "program": "The DFT code and BoltzTraP2 26.3.1", "known_error": "In our tests on 28 metals, its plasma frequencies missed the measured ones by 13% in the median and were mostly too high, most of all in the magnets Fe and FeSn, at 1.7 and 2.6 times the measured."}, "notes": ["BoltzTraP2 interpolated the bands from 2130 irreducible k-points. The sums over the Fermi surface are at 300 K, without spin–orbit coupling. The plasma frequency is Drude's, unscreened. All electrons are taken to have one mean free path λ, which isn't calculated. Correlations that make electrons heavier are left out.", "These are the figures of the magnetic order that is given, and can change much with that order.", "The remaining notes are on the crystal's structure and ground state.", "Without a U, r²SCAN can turn an insulating oxide or halide with moments into a metal.", "r²SCAN can give a metal moments that are too large, or that the real one lacks, and can choose the wrong order."], "caution": "Some of these results are doubtful; see the notes after them.", "structure": {"cell": {"a": 9.695, "c": 6.051}, "sites": [["Rb", "8h", 0.2035, 0.3931, 0], ["Ir", "2a", 0, 0, 0], ["F", "4d", 0, 0.5, 0.25], ["F", "16i", 0.0746, 0.1495, 0.1905]], "relaxed_in": "r²SCAN", "starting_structure": "a calculated one from the Alexandria database"}, "values": {"plasma_frequency_eV": 0.55, "rms_fermi_velocity_1e5_m_per_s": 0.55, "resistivity_times_mean_free_path_1e-16_ohm_m2": 132, "lowest_plasma_frequency_eV": 0.16, "highest_plasma_frequency_eV": 0.92, "resistivity_times_mean_free_path_along_best_axis_1e-16_ohm_m2": 55.5, "resistivity_times_mean_free_path_along_worst_axis_1e-16_ohm_m2": 418, "spin_polarisation_of_current_percent": -100}, "ground_state": {"method": "r²SCAN", "program": "dft", "energy_above_hull_meV_per_atom": 57, "magnetic_order": "ferromagnetic"}, "notes_on_the_results": {"notes": ["The plasma frequency is 0.16 eV in the ab plane and 0.92 along c, with a root mean square of 0.55.", "The resistivity times λ is 418 × 10⁻¹⁶ Ω m² in the ab plane and 55.5 along c, with a harmonic mean of 132.", "The mean plasma frequency is 0.00 eV for the majority spin and 0.55 eV for the minority spin, which add in squares. In these sums the two spins have 0.00 and 0.71 states per eV and atom. With one relaxation time, the current's spin polarisation is 100%, in favour of the minority spin.", "A plasma frequency under 0.2 eV may be mostly the k-mesh's noise.", "The remaining notes are on the crystal's structure and ground state.", "The Ir ions lie on a symmetry axis and, by a rough count from the net moment, may have their d level partly filled. Uniform strains that split it led to no clearly lower state, but no run started from a Jahn–Teller distortion that alternates from ion to ion. So r²SCAN could have missed a gap that needs such a distortion, or an order of the orbitals or charges.", "The ground state's Fermi level lies about 0.1 eV below a gap of about 2.7 eV, with 1 hole between them for every 15 atoms."]}, "run_times": {"this_property": ["r²SCAN single point with band energies, 12 runs (15 atoms, 320 k-points, spin-polarised): from 21 s (bands at 282 k-points) to 93 s (bands at 710 k-points) on 16 vCPUs, summing to 11 min.", "BoltzTraP2, band interpolation and Boltzmann transport, 5 runs (15 atoms, 5 bands): from 2 s (42 irreducible k-points) to 23 s (2,130 irreducible k-points) on 4 vCPUs (AMD EPYC), summing to 35 s.", "Together these used 2.9 vCPU-hours."]}}